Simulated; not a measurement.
{"formula": "YAg5Zn2", "space_group": "Immm", "property": "electric field gradients and quadrupole couplings", "method": {"name": "r²SCAN", "program": "dft", "known_error": "In our tests on 74 crystals, 83 quadrupole couplings of various elements lay typically 10% from the measured ones, and within 25% four times in five, though small ones can be far off."}, "notes": ["The gradients are for atoms at rest. Vzz is the tensor's principal value of largest size. A coupling is the size of eQVzz/h, for the isotope's tabulated quadrupole moment Q (Stone, IAEA, INDC(NDS)-0833, 2021). A site's number counts its element's sites in the structure's order."], "caution": "Some of these results are doubtful; see the notes after them.", "structure": {"cell": {"a": 3.794, "b": 7.827, "c": 10.083}, "sites": [["Y", "2a", 0, 0, 0], ["Ag", "2d", 0.5, 0, 0.5], ["Ag", "8l", 0, 0.1968, 0.3574], ["Zn", "4j", 0.5, 0, 0.2372]], "relaxed_in": "r²SCAN", "starting_structure": "a calculated one from the Alexandria database"}, "values": {"sites": {"Y": {"Vzz_1e21_V_per_m2": -7.55, "asymmetry": 0.2}, "Ag1": {"Vzz_1e21_V_per_m2": 1.15, "asymmetry": 0.73}, "Ag2": {"Vzz_1e21_V_per_m2": 4.34, "asymmetry": 0.88}, "Zn": {"Vzz_1e21_V_per_m2": 3.44, "asymmetry": 0.1, "Vzz_axis": "along a", "isotope": "67Zn", "quadrupole_coupling_size_MHz": 10.1, "highest_NQR_line_MHz": 3.04}}}, "ground_state": {"method": "r²SCAN", "program": "dft", "energy_above_hull_meV_per_atom": 81, "magnetic_order": "none"}, "notes_on_the_results": {"notes": ["At Y, Ag1 and Ag2, a coarser mesh of k-points may change the gradient by up to a quarter, or by 0.04 × 10²¹ V/m² where it is small.", "Where the asymmetry is near 1, Vzz's sign and axis say little."]}, "run_times": {"this_property": ["r²SCAN single point with electric field gradients, 2 runs (8 atoms): 12 s (1,280 k-points) and 23 s (3,024 k-points) on 16 vCPUs (AMD EPYC)."]}}